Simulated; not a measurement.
{"formula": "SrMn2PN2", "space_group": "P2_1", "property": "Bader charges", "method": {"name": "r²SCAN, with Bader's analysis of the density", "program": "our DFT code", "known_error": "In our tests on over 100 crystals, our DFT code's and VASP's mean charges of an element differed by 0.01 e in the median, and by about 0.3 e at most, in perchlorates, where our DFT code's match a calculation with all the electrons."}, "notes": ["A Bader charge is not an oxidation state: in a salt it's usually smaller, and in an alloy it also counts how the atoms share the space.", "Our own script averages the atoms' charges, and gives any maximum of the density on a bond between two like atoms of a non-metal or metalloid to those atoms.", "Electrons between the atoms, as in an electride, count as an atom's unless the density has a maximum there.", "The remaining notes are on the crystal's structure and ground state.", "r²SCAN can give a metal moments that are too large, or that the real one lacks, and can choose the wrong order."], "caution": "The crystal's structure or ground state is in some doubt; see the notes after the results.", "structure": {"cell": {"a": 6.276, "b": 5, "c": 7.418, "beta": 114.24}, "sites": [["Sr", "2a", 0.1764, 0, 0.3529], ["Mn", "2a", 0.3978, 0.4732, 0.8059], ["Mn", "2a", 0.4022, 0.9732, 0.8189], ["P", "2a", 0.2751, 0.7213, 0.0097], ["N", "2a", 0.1945, 0.2092, 0.6836], ["N", "2a", 0.4615, 0.7397, 0.672]], "relaxed_in": "r²SCAN", "starting_structure": "a calculated one from the Alexandria database"}, "values": {"mean_charges_e": {"Sr": 1.58, "Mn": 1.0, "P": -0.96, "N": -1.3}, "mean_basin_volumes_Å3": {"Sr": 19.6, "Mn": 10.4, "P": 28.6, "N": 18.4}}, "ground_state": {"method": "r²SCAN", "program": "our DFT code", "energy_above_hull_meV_per_atom": 269, "magnetic_order": "ferrimagnetic"}, "notes_on_the_results": {"notes": ["The remaining notes are on the crystal's structure and ground state.", "The crystal's relaxation moved far from the starting structure.", "The crystal's relaxation began in space group P2_1/m with 12 atoms in the primitive cell, and didn't keep that symmetry.", "Without a U, r²SCAN may turn an insulating nitride with moments into a metal: in our tests HSE06 opened a gap of over 0.3 eV in 12 of 40 such metals."]}, "run_times": {"this_property": ["Our DFT code, r²SCAN single point with Bader charges (12 atoms, 420 k-points, spin-polarised): 2.8 min on 16 vCPUs (Intel Xeon)."]}}